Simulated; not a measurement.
{"formula": "Ag4Al3", "space_group": "C2/m", "property": "orbital make-up of the electronic states", "method": {"name": "r²SCAN, with Löwdin's projections of the states", "program": "our DFT code", "known_error": "In our tests on 61 crystals, our DFT code and VASP agreed within 0.05 eV on a centre and 1 point on a share nine times in ten, but another choice of orbitals often changes a share by 10 to 60% of itself, and typically moves a centre by 0.1 eV, or by 0.3 for an early metal's d and 0.7 for a metal's p."}, "notes": ["Our DFT code projects the states on free atoms' orbitals, made orthogonal by Löwdin's method, and our own script averages over energy, so counts and shares are approximate.", "A shell's centre is the mean energy of the middle 80% of its filled states, over all its element's atoms, and its marks are the means around their 10% and 90% points. Its count includes its share of the bonds, so a formally empty shell has one too.", "Energies are from the Fermi level, and states are counted down to −12 eV, or −17 for Al 3p. A shell may have gaps between its marks, so its centre is a mean and needn't be a level. Weight in a distant band can pull a mark far out, and the centre too.", "Densities of states are of both spins, and are converged to about 5%, except beside narrow peaks and in dips. Those at the Fermi level are averaged over about 0.1 eV, so beside a steep edge they take in its tail.", "The rest of the states lies in shells that aren't named, such as most elements' outer s, or in no orbital, as between the atoms. Most metals' empty p shells aren't projected on, so their neighbours' counts and shares take in part of that weight."], "structure": {"cell": {"a": 12.161, "b": 2.884, "c": 7.155, "beta": 113.46}, "sites": [["Ag", "4i", 0.132, 0, 0.4289], ["Ag", "4i", 0.2899, 0, 0.859], ["Al", "2a", 0, 0, 0], ["Al", "4i", 0.4226, 0, 0.2802]], "relaxed_in": "r²SCAN", "starting_structure": "a calculated one from the Alexandria database"}, "values": {"filled_shells": {"Ag 4d": {"electrons_per_atom": 9.8, "centre_eV": -5.59, "lower_mark_eV": -6.8, "upper_mark_eV": -4.2}, "Al 3p": {"electrons_per_atom": 2.4, "centre_eV": -4.04, "lower_mark_eV": -8.0, "upper_mark_eV": -0.7}}, "states_at_the_fermi_level_per_eV_per_atom": 0.28, "mean_states_per_eV_per_atom_in_ranges_from_the_fermi_level": {"−1.5 to 0 eV": 0.3, "−0.3 to 0 eV": 0.28, "0 to 0.3 eV": 0.28, "0 to 1.5 eV": 0.27}, "shares_at_the_fermi_level_percent": {"Al 3p": 52, "Ag 4d": 11, "the rest": 38}, "states_at_the_fermi_level_per_eV_per_atom_of_its_element": {"Ag 4d": 0.053, "Al 3p": 0.34}}, "ground_state": {"method": "r²SCAN", "program": "our DFT code", "energy_above_hull_meV_per_atom": 22, "magnetic_order": "none"}, "notes_on_the_results": {"notes": ["Within 1.5 eV of the Fermi level the density of states, per eV and atom and averaged over about 0.1 eV, is highest (0.34) at +1.35 eV. Within 1.5 eV of the Fermi level it is lowest (0.20) at +0.65 eV.", "The remaining notes are on the crystal's structure and ground state.", "Another structure of this formula, one from Alexandria in space group Immm, lies 10 meV per atom below the crystal."]}, "run_times": {"this_property": ["Our DFT code, r²SCAN single point with density of states (7 atoms, 1,014 k-points, 5,290-point k-mesh for the density of states): 51 s on 16 vCPUs (Intel Xeon)."]}}